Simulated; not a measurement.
{"formula": "Cu2ZrSn2S5", "space_group": "C2/m", "property": "infrared spectrum", "method": {"name": "r²SCAN, from the harmonic vibrations at Γ and the Born charges", "program": "dft", "known_error": "In our tests of r²SCAN on 200 measured infrared and Raman lines of 41 crystals, half of the frequencies were within 1.6% and nine in ten within 7%, soft ones worst, but no intensity was compared with a measurement."}, "notes": ["By symmetry, the optical modes are 8Ag + 4Bg, seen in Raman spectra alone; and 5Au + 10Bu, seen in infrared spectra alone.", "Only a few kinds of bond are examined in naming a mode's motion, so it may also stretch others.", "The lines are at their harmonic, transverse frequencies, and a negative one is imaginary. Stability away from Γ wasn't calculated. Intensities are areas, averaged over directions and for a mole of the formula as it's written. A relative one has the largest as 100, and is null where symmetry forbids the line. Brackets give the direction of the field that is absorbed. Only the main shares of the kinetic energy are given.", "The values leave out spin–orbit coupling.", "The remaining notes are on the crystal's structure and ground state.", "r²SCAN puts Cu's and Ag's filled d levels too high, so such a compound's gap is typically 0.6 to 1.1 eV too narrow, and can close."], "caution": "Some of these results are doubtful; see the notes after them.", "structure": {"cell": {"a": 13.517, "b": 3.817, "c": 9.175, "beta": 119.58}, "sites": [["Cu", "4i", 0.4596, 0, 0.7171], ["Zr", "2a", 0, 0, 0], ["Sn", "4i", 0.1786, 0, 0.6498], ["S", "2d", 0, 0.5, 0.5], ["S", "4i", 0.152, 0, 0.3252], ["S", "4i", 0.3819, 0, 0.0329]], "relaxed_in": "r²SCAN", "starting_structure": "a calculated one, made by putting other elements into a structure from the Materials Project or the Crystallography Open Database and relaxing it with the learned potential PET-OMat"}, "values": {"infrared_active_lines": 15, "strongest_line_cm-1": 175, "its_intensity_km_per_mol": 1533, "total_intensity_km_per_mol": 7895, "highest_polar_longitudinal_frequency_cm-1": 321, "lines": [{"frequency_cm-1": -6, "symmetry": "Bu (⊥ b)", "relative_intensity": 83, "raman_active": false, "kinetic_energy": "Sn 54%, S 31%"}, {"frequency_cm-1": 13, "symmetry": "Au (∥ b)", "relative_intensity": 45, "raman_active": false, "kinetic_energy": "Sn 56%, S 25%, Zr 17%"}, {"frequency_cm-1": 44, "symmetry": "Bg", "relative_intensity": null, "raman_active": true, "kinetic_energy": "Sn 98%"}, {"frequency_cm-1": 59, "symmetry": "Bu (⊥ b)", "relative_intensity": 62, "raman_active": false, "kinetic_energy": "Sn 44%, S 30%, Cu 22%"}, {"frequency_cm-1": 68, "symmetry": "Ag", "relative_intensity": null, "raman_active": true, "kinetic_energy": "Sn 82%"}, {"frequency_cm-1": 82, "symmetry": "Au (∥ b)", "relative_intensity": 0, "raman_active": false, "kinetic_energy": "Cu 66%, Zr 16%"}, {"frequency_cm-1": 83, "symmetry": "Bg", "relative_intensity": null, "raman_active": true, "kinetic_energy": "Cu 88%"}, {"frequency_cm-1": 85, "symmetry": "Ag", "relative_intensity": null, "raman_active": true, "kinetic_energy": "Sn 59%, Cu 33%"}, {"frequency_cm-1": 87, "symmetry": "Bu (⊥ b)", "relative_intensity": 1, "raman_active": false, "kinetic_energy": "Cu 35%, S 30%, Zr 26%"}, {"frequency_cm-1": 106, "symmetry": "Au (∥ b)", "relative_intensity": 93, "raman_active": false, "kinetic_energy": "S 75%, Zr 25%"}, {"frequency_cm-1": 112, "symmetry": "Bu (⊥ b)", "relative_intensity": 23, "raman_active": false, "kinetic_energy": "S 59%, Cu 33%"}, {"frequency_cm-1": 115, "symmetry": "Ag", "relative_intensity": null, "raman_active": true, "kinetic_energy": "Sn 45%, Cu 41%"}, {"frequency_cm-1": 132, "symmetry": "Au (∥ b)", "relative_intensity": 64, "raman_active": false, "kinetic_energy": "S 73%, Zr 26%"}, {"frequency_cm-1": 144, "symmetry": "Ag", "relative_intensity": null, "raman_active": true, "kinetic_energy": "Cu 84%"}, {"frequency_cm-1": 149, "symmetry": "Bu (⊥ b)", "relative_intensity": 6, "raman_active": false, "kinetic_energy": "Zr 54%, Cu 24%, S 16%"}, {"frequency_cm-1": 175, "symmetry": "Bu (⊥ b)", "relative_intensity": 100, "raman_active": false, "kinetic_energy": "S 66%, Zr 23%"}, {"frequency_cm-1": 212, "symmetry": "Ag", "relative_intensity": null, "raman_active": true, "kinetic_energy": "S 91%"}, {"frequency_cm-1": 215, "symmetry": "Bg", "relative_intensity": null, "raman_active": true, "kinetic_energy": "S 98%"}, {"frequency_cm-1": 239, "symmetry": "Bu (⊥ b)", "relative_intensity": 1, "raman_active": false, "kinetic_energy": "S 85%"}, {"frequency_cm-1": 240, "symmetry": "Au (∥ b)", "relative_intensity": 6, "raman_active": false, "kinetic_energy": "S 88%", "motion": "stretches Cu–S"}, {"frequency_cm-1": 242, "symmetry": "Bg", "relative_intensity": null, "raman_active": true, "kinetic_energy": "S 92%", "motion": "stretches Cu–S"}, {"frequency_cm-1": 251, "symmetry": "Bu (⊥ b)", "relative_intensity": 25, "raman_active": false, "kinetic_energy": "S 60%, Zr 36%"}, {"frequency_cm-1": 258, "symmetry": "Ag", "relative_intensity": null, "raman_active": true, "kinetic_energy": "S 97%"}, {"frequency_cm-1": 271, "symmetry": "Ag", "relative_intensity": null, "raman_active": true, "kinetic_energy": "S 91%"}, {"frequency_cm-1": 311, "symmetry": "Bu (⊥ b)", "relative_intensity": 0, "raman_active": false, "kinetic_energy": "S 90%", "motion": "stretches Cu–S"}, {"frequency_cm-1": 316, "symmetry": "Bu (⊥ b)", "relative_intensity": 5, "raman_active": false, "kinetic_energy": "S 80%", "motion": "stretches Cu–S"}, {"frequency_cm-1": 330, "symmetry": "Ag", "relative_intensity": null, "raman_active": true, "kinetic_energy": "S 92%", "motion": "stretches Cu–S"}]}, "ground_state": {"method": "r²SCAN", "program": "dft", "energy_above_hull_meV_per_atom": 52, "magnetic_order": "none"}, "notes_on_the_results": {"notes": ["The second strongest line, at 106 cm⁻¹, is 93% as strong as the strongest, so a small error could make them change places.", "The Born charges, as means over directions and each element's atoms, are 0.70 for Cu, 5.60 for Zr, 4.69 for Sn and −3.27 for S. A line's dipole needn't follow from the mean Born charges, since their principal values run from 2.31 to 7.86 for Zr, from 3.35 to 5.98 for Sn and from −5.82 to −1.96 for S.", "The lowest vibration at Γ, at 6i cm⁻¹, is too near zero to tell whether the crystal would distort."]}, "run_times": {"this_property": ["r²SCAN DFPT Γ-point phonons, permittivity and Born charges with their ground state (10 atoms, 200 k-points, further k-points of its own for the field's response): 1.9 min on 16 vCPUs (AMD EPYC).", "r²SCAN DFPT Γ-point phonons with their ground state (10 atoms, 800 k-points): 3.0 min on 16 vCPUs (AMD EPYC).", "Together these used 79 vCPU-minutes."]}}